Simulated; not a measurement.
{"formula": "Cd3BeS4", "space_group": "I-42m", "property": "Bader charges", "method": {"name": "r²SCAN, with Bader's analysis of the density", "program": "our DFT code", "known_error": "In our tests on over 100 crystals, our DFT code's and VASP's mean charges of an element differed by 0.01 e in the median, and by about 0.3 e at most, in perchlorates, where our DFT code's match a calculation with all the electrons."}, "notes": ["A Bader charge is not an oxidation state: in a salt it's usually smaller, and in an alloy it also counts how the atoms share the space.", "Our own script averages the atoms' charges, and gives any maximum of the density on a bond between two like atoms of a non-metal or metalloid to those atoms.", "The remaining notes are on the crystal's structure and ground state.", "The gap in r²SCAN is typically 20 to 30% too narrow, by our tests."], "values": {"mean_charges_e": {"Cd": 0.93, "Be": 1.68, "S": -1.12}, "mean_basin_volumes_Å3": {"Cd": 20.1, "Be": 2.1, "S": 28.5}}, "structure": {"cell": {"a": 5.632, "c": 11.123}, "sites": [["Cd", "2a", 0, 0, 0], ["Cd", "4d", 0, 0.5, 0.25], ["Be", "2b", 0, 0, 0.5], ["S", "8i", 0.2183, 0.2183, 0.3887]], "relaxed_in": "r²SCAN", "starting_structure": "a calculated one from the Alexandria database"}, "ground_state": {"method": "r²SCAN", "program": "our DFT code", "energy_above_hull_meV_per_atom": 32, "magnetic_order": "none"}, "run_times": {"this_property": ["Our DFT code, r²SCAN single point with Bader charges (8 atoms, 245 k-points): 23 s on 4 vCPUs (Intel Xeon)."]}}